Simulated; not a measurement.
{"formula": "SrCaAl2", "space_group": "Amm2", "property": "orbital make-up of the electronic states", "method": {"name": "r²SCAN, with Löwdin's projections of the states", "program": "our DFT code", "known_error": "In our tests on 61 crystals, our DFT code and VASP agreed within 0.05 eV on a centre and 1 point on a share nine times in ten, but another choice of orbitals often changes a share by 10 to 60% of itself, and typically moves a centre by 0.1 eV, or by 0.3 for an early metal's d and 0.7 for a metal's p."}, "notes": ["Our DFT code projects the states on free atoms' orbitals, made orthogonal by Löwdin's method, and our own script averages over energy, so counts and shares are approximate.", "A shell's centre is the mean energy of the middle 80% of its filled states, over all its element's atoms, and its marks are the means around their 10% and 90% points. Its count includes its share of the bonds, so a formally empty shell has one too.", "Energies are from the Fermi level, and states are counted down to −17 eV. A shell may have gaps between its marks, so its centre is a mean and needn't be a level. Weight in a distant band can pull a mark far out, and the centre too.", "Densities of states are of both spins, and are converged to about 5%, except beside narrow peaks and in dips. Those at the Fermi level are averaged over about 0.1 eV, so beside a steep edge they take in its tail.", "The rest of the states lies in shells that aren't named, such as most elements' outer s, or in no orbital, as between the atoms. Most metals' empty p shells aren't projected on, so their neighbours' counts and shares take in part of that weight.", "The empty d shells of Sr and Ca are projected on for the shares, and not for the counts.", "The d shells of Sr and Ca are wide enough to take in part of the neighbours' states, so their weight at the Fermi level can be too high."], "values": {"filled_shells": {"Al 3p": {"electrons_per_atom": 2.9, "centre_eV": -1.44, "lower_mark_eV": -4.2, "upper_mark_eV": -0.2}}, "states_at_the_fermi_level_per_eV_per_atom": 0.64, "mean_states_per_eV_per_atom_in_ranges_from_the_fermi_level": {"−1.5 to 0 eV": 0.72, "−0.3 to 0 eV": 0.87, "0 to 0.3 eV": 0.59, "0 to 1.5 eV": 0.6}, "shares_at_the_fermi_level_percent": {"Al 3p": 55, "Sr 4d": 19, "Ca 3d": 17, "the rest": 9}, "states_at_the_fermi_level_per_eV_per_atom_of_its_element": {"Sr 4d": 0.49, "Ca 3d": 0.43, "Al 3p": 0.71}}, "structure": {"cell": {"a": 4.482, "b": 4.708, "c": 11.891}, "sites": [["Sr", "2a", 0, 0, 0], ["Ca", "2b", 0.5, 0, 0.284], ["Al", "2a", 0, 0, 0.7083], ["Al", "2b", 0.5, 0, 0.591]], "relaxed_in": "r²SCAN", "starting_structure": "a calculated one from the Alexandria database"}, "ground_state": {"method": "r²SCAN", "program": "our DFT code", "energy_above_hull_meV_per_atom": 54, "magnetic_order": "none"}, "notes_on_the_results": {"notes": ["Within 1.5 eV of the Fermi level the density of states, per eV and atom and averaged over about 0.1 eV, is highest (1.09) at −0.30 eV. It stays above half of that from −0.83 to +0.28 eV. Within 1.5 eV of the Fermi level it is lowest (0.46) at +0.65 eV."]}, "run_times": {"this_property": ["Our DFT code, r²SCAN single point with density of states, 2 runs (4 atoms, 8×8×8 k-mesh, 15×15×15 k-mesh for the density of states): 14 to 22 s each on 16 vCPUs (AMD EPYC).", "Of these, the runs added for the analysis of the shells (methods run: r²SCAN) used 3.7 vCPU-minutes.", "Of these, the runs added for the analysis of the Fermi level (methods run: r²SCAN) used 5.9 vCPU-minutes.", "A calculation may also rest on runs that weren't added for it."]}}